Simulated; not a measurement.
{"formula": "LaAgPF", "space_group": "P4/nmm", "property": "spin–orbit splittings at the band edges", "method": {"name": "r²SCAN with spin–orbit coupling", "program": "dft", "known_error": "In our tests on 11 semiconductors with no atom heavier than tellurium, r²SCAN's split-off energies were typically 5% under the measured ones (in Carrier and Wei, arXiv:cond-mat/0403409), while its gaps are usually too narrow, and its spin splittings have had only one test against measurement (Sakano et al., arXiv:1205.3005)."}, "notes": ["The bands, and so the gap, were made self-consistent with spin–orbit coupling, with no atom moved.", "The crystal has an inversion, which with time reversal keeps every level twofold, so no band's spins are split.", "The remaining notes are on the crystal's structure and ground state.", "r²SCAN puts Cu's and Ag's filled d levels too high, so such a compound's gap is typically 0.6 to 1.1 eV too narrow, and can close."], "structure": {"origin_choice": 2, "cell": {"a": 4.037, "c": 8.977}, "sites": [["La", "2c", 0.25, 0.25, 0.3208], ["Ag", "2a", 0.75, 0.25, 0], ["P", "2c", 0.25, 0.25, 0.8038], ["F", "2b", 0.75, 0.25, 0.5]], "relaxed_in": "r²SCAN", "starting_structure": "a calculated one from the Alexandria database"}, "values": {"r²SCAN_gap_without_the_coupling_eV": 0.23, "r²SCAN_gap_with_the_coupling_eV": 0.22, "valence_top_at": "Γ", "conduction_bottom_at": "Z", "valence_spin_splitting_meV": 0, "valence_spin_splitting_coefficient_α_eV_Å": 0, "conduction_spin_splitting_meV": 0, "conduction_spin_splitting_coefficient_α_eV_Å": 0}, "ground_state": {"method": "r²SCAN", "program": "dft", "energy_above_hull_meV_per_atom": 8, "magnetic_order": "none"}, "notes_on_the_results": {"notes": ["Without the coupling, neither edge is a threefold level that lies clear of the other bands, so no split-off energy is given."]}, "run_times": {"this_property": ["r²SCAN+SOC single point with band energies (8 atoms, 100 k-points, with a search for the band edges over many further k-points): 8 s on 16 vCPUs (AMD EPYC)."]}}